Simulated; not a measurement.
{"formula": "Y5AuSb2", "space_group": "Pnma", "property": "Mössbauer parameters", "of": {"nucleus": "121Sb"}, "method": {"name": "r²SCAN+rVV10", "program": "dft", "known_error": "In our tests its isomer shifts missed 16 measured ones by 0.5 mm/s on average, and its quadrupole couplings missed 83 measured ones of various elements, three of them Sb's, by 10% in the median."}, "notes": ["The parameters are for atoms at rest. Velocities are for the γ ray of 37.13 keV. The coupling is eQVzz, for the ground level's tabulated quadrupole moment Q of −543 mb (Stone, IAEA, INDC(NDS)-0833, 2021).", "The hyperfine field rests on the calculated magnetic order, leaves out its orbital and dipolar parts, and isn't given as a value. At Sb in Pd₂MnSb it was 15% too large (Phys. Rev. C 13, OSTI 7362589).", "The isomer shift is against InSb, from the density at the nucleus by a straight line that is fitted to the measured shifts of 16 sites. In our tests that line put InSb itself at +0.47 mm/s, and not at zero. How well it ranks similar crystals hasn't been tested.", "Spin–orbit coupling is left out, which can move the gradients at and beside Au and Sb. In our tests it moved some heavy elements' by next to nothing, and Bi's in Bi₂Se₃ by over half.", "The gradients are those of the magnetic state, whose order, uneven filling of the orbitals or slight distortion can give a site a gradient or an asymmetry that the structure's symmetry forbids.", "Where the asymmetry is near 1, the signs and Vzz's axis say little."], "caution": "The crystal's structure or ground state is in some doubt; see the notes after the results.", "values": {"sites": {"Sb": {"isomer_shift_mm_per_s": 1.76, "quadrupole_coupling_mm_per_s": 2.11, "Vzz_1e21_V_per_m2": -4.82, "asymmetry": 0.89, "Vzz_axis": "at 43° to its shortest bond (to Y)", "contact_hyperfine_field_T": null}}}, "structure": {"cell": {"a": 12.16, "b": 8.992, "c": 8.029}, "sites": [["Y", "4c", 0.0014, 0.25, 0.0394], ["Y", "4c", 0.2167, 0.25, 0.3305], ["Y", "4c", 0.2986, 0.25, 0.8587], ["Y", "8d", 0.0702, 0.0487, 0.6851], ["Au", "4c", 0.4833, 0.25, 0.0866], ["Sb", "8d", 0.1738, 0.5076, 0.0628]], "relaxed_in": "r²SCAN+rVV10", "starting_structure": "a guess, made by putting other elements into another crystal's structure, and relaxing or resizing it with learned potentials"}, "ground_state": {"method": "r²SCAN+rVV10", "program": "dft", "energy_above_hull_meV_per_atom": 2, "magnetic_order": "ferromagnetic", "kind_of_order_is_decided_in_this_method": false}, "notes_on_the_results": {"notes": ["At Sb the calculation gives a contact hyperfine field of −1.2 T, counted as positive along the crystal's net spin moment.", "By Löwdin's projections, Sb's valence shell holds 1.50 s and 3.96 p electrons, of which the p orbital along the axis of Vzz holds 1.33 electrons, and the two across it 1.32 each on average. These counts move charge from anions to cations, so they compare only between sites with like neighbours, and to about 0.03 electron. In our tests an imbalance of under 0.2 electron followed the gradient poorly. In a few test crystals an s electron was worth about −19 mm/s of shift, and a p electron +1.", "The remaining notes are on the crystal's structure and ground state.", "The magnetic order is undecided, since the lowest states are too close to rank with confidence. DFT often gives a metal weak moments that the real one lacks, so this one's may not be real."]}, "run_times": {"this_property": ["r²SCAN+rVV10 single point with electric field gradients, 2 runs (32 atoms, spin-polarised): 3.5 min (72 k-points) and 7.0 min (120 k-points) on 16 vCPUs (Intel Xeon).", "r²SCAN+rVV10 single point (32 atoms, 96 k-points, spin-polarised): 7.6 min on 16 vCPUs (Intel Xeon).", "Together these used 4.8 vCPU-hours."]}}